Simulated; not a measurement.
{"formula": "TaV2", "space_group": "Fd-3m", "property": "a first look at the mean thermal expansion and, from orthorhombic up, each axis's", "method": {"name": "quasi-harmonic phonons in a learned potential, starting from the crystal as relaxed in r²SCAN", "program": "the learned potential PET-OMAD", "settings": {"potential": "PET-OMAD"}, "run_in": "PET-OMAD", "by_quantity": ["bulk modulus: PET-OMAD, Reuss's bound at 300 K, on a structure that the potential relaxed and DFT didn't", "Grüneisen parameter, linear thermal expansion: PET-OMAD, quasi-harmonic to first order, on a structure that the potential relaxed and DFT didn't, at 300 K", "heat capacity: PET-OMAD, quasi-harmonic to first order, at constant pressure, on a structure that the potential relaxed and DFT didn't, at 300 K", "mean linear thermal expansion: PET-OMAD, quasi-harmonic to first order, on a structure that the potential relaxed and DFT didn't"], "in_general": "The potential, not DFT, relaxes the crystal, whose phonons are calculated with it pulled and pushed. Grüneisen's relation gives the expansion, at the volume of 0 K. A potential's phonons can change erratically with strain. Which axis expands most is often wrong. The potential gives the forces and stresses. Our own scripts relax the crystal and take its compliance and force constants by finite differences, phonopy interpolates those, and the scripts sum over the modes.", "caveats": ["This first-order formula was chosen here over the full quasi-harmonic one because it matched measured expansions better, and this crystal may have been among those compared."]}, "structure": {"origin_choice": 2, "cell": {"a": 7.099}, "sites": [["Ta", "8a", 0.125, 0.125, 0.125], ["V", "16d", 0.5, 0.5, 0.5]], "relaxed_in": "r²SCAN", "starting_structure": "a measured one from the Crystallography Open Database"}, "values": {"mean_linear_thermal_expansion_at_300_K_by_a_learned_potential_in_10⁻⁶/K": 9.7, "mean_linear_thermal_expansion_from_300_to_1000_K_by_a_learned_potential_in_10⁻⁶/K": 10.2, "mean_Grüneisen_parameter_at_300_K_by_a_learned_potential": 1.95, "thermal_pressure_coefficient_at_300_K_by_a_learned_potential_in_MPa/K": 5.15, "Reuss_bulk_modulus_at_300_K_by_a_learned_potential_in_GPa": "173.7 (and 180.3 at 0 K without vibrations)", "heat_capacity_at_constant_pressure_at_300_K_by_a_learned_potential_in_J/(K·mol_of_atoms)": 23.6, "thermal_expansion_along_a_at_300_K_by_a_learned_potential_in_10⁻⁶/K": 9.7, "thermal_expansion_along_b_at_300_K_by_a_learned_potential_in_10⁻⁶/K": 9.7, "thermal_expansion_along_c_at_300_K_by_a_learned_potential_in_10⁻⁶/K": 9.7}, "notes_on_the_results": {"notes": ["Thermal expansion, quasi-harmonic to first order, in the learned potential PET-OMAD, which learned PBEsol. The potential itself relaxed the crystal, to 14.59 Å³ per atom, and every value here is for that structure, which DFT didn't relax. The phonons are on a dense mesh, with the crystal pulled and pushed a little. It leaves out electrons, spins, defects, melting and other changes of phase, and any anharmonicity beyond the modes' shift with strain.", "At 300 K the mean linear coefficient is 9.7 × 10⁻⁶/K. The mean coefficient is 6.0 at 100 K, 8.9 at 200 K, 10.0 at 400 K, 10.1 at 500 K, 10.3 at 700 K, 10.3 at 1000 K and 10.4 at 1300 K, and averages 10.2 from 300 to 1000 K. The modes and the stiffness are kept as at 0 K, so a real crystal's coefficient usually rises further when hot.", "At 300 K the coefficient is the mean Grüneisen parameter, 1.95, times the heat capacity, 2.63 J/(K cm³), over three times the bulk modulus, 177.6 GPa by Reuss's bound, all at the volume that zero-point motion gives at 0 K. The first two multiply to the thermal pressure coefficient, by which the pressure rises at fixed volume: 5.15 MPa/K.", "The lowest third of the modes, at 104 cm⁻¹ on average and with 88% of their kinetic energy on Ta, have a Grüneisen parameter of 1.75, and add 3.0 × 10⁻⁶/K to the mean coefficient. For the middle third (182 cm⁻¹, 91% on V) those are 2.02 and 3.4, and for the highest (259 cm⁻¹, 97% on V) 2.10 and 3.3.", "Zero-point motion changes the static crystal's volume by +0.41%, and warming to 300 K by a further +0.59%. That takes the bulk modulus from the static crystal's 180.3 GPa to 173.7. The heat capacity at 300 K is 23.2 J/(K·mol of atoms) at constant volume, and 23.6 at constant pressure."]}, "run_times": {"this_calculation": ["The learned potential PET-OMAD, relaxation (6 atoms): 7 s on 4 vCPUs (Intel Xeon).", "The learned potential PET-OMAD, relaxation, and quasi-harmonic phonons in supercells (6-atom unit cell): 33 s on 4 vCPUs (Intel Xeon).", "Together these used 2.7 vCPU-minutes."]}}